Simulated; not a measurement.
{"formula": "AlAs", "space_group": "F-43m", "property": "the electronic and static permittivities, Born charges and optical vibrations at Γ", "method": {"name": "the dielectric response, starting from the crystal as relaxed in HSEsol", "program": "our DFT code", "run_in": "HSEsol", "as_run": ["Our DFT code calculated the response to a field and the vibrations at Γ by perturbation theory in HSEsol, for the relaxed crystal."], "by_quantity": ["birefringence: HSEsol, of the electrons alone, at long wavelengths; in size", "refractive index: HSEsol, of the electrons alone, at long wavelengths"], "in_general": "Perturbation theory gives the electronic permittivity and, except in most magnets, the Born charges. Where it can't take the ground state's functional, another stands in. Harmonic vibrations give the ions' part. Against measurements, r²SCAN's electronic permittivity was typically 5% off (HSE06's 2%), at worst 31% high or 66% low, and the top frequency 3%. Across 120 crystals, r²SCAN's static permittivity was typically 4% off below 20, and 21% above. Our DFT code gives the electrons' response and force constants. A repeat uses VASP. Our own scripts take slopes where runs give only forces or Berry phases, impose symmetry and sum rules, find the modes, and apply Gonze and Lee's formulas."}, "notes": ["Our DFT code calculated the response to a field and the vibrations at Γ by perturbation theory in HSEsol, for the relaxed crystal."], "values": {"electronic_permittivity": 8.2, "static_permittivity": 10.1, "refractive_index": 2.864, "birefringence": 0, "lowest_optical_vibration_at_Γ_in_cm⁻¹": 365, "highest_vibration_at_Γ_without_the_longitudinal_shift_in_cm⁻¹": 365, "highest_vibration_at_Γ_with_the_longitudinal_shift_in_cm⁻¹": 406}, "structure": {"cell": {"a": 5.652}, "sites": [["Al", "4a", 0, 0, 0], ["As", "4c", 0.25, 0.25, 0.25]], "relaxed_in": "HSEsol", "starting_structure": "a measured one from the Crystallography Open Database"}, "notes_on_the_results": {"notes": ["Electronic permittivity ε∞, with the ions held: 8.20. Well below the gap and above the vibrations, the mean gives a refractive index of 2.864.", "Born charges in e, as means over directions: Al +2.17, As −2.17.", "Static permittivity, with the ions free and the cell held: 10.1. The ions' part comes from the vibration at 365 cm⁻¹, whose kinetic energy is 74% Al and 26% As.", "Optical vibrations at Γ, without the longitudinal shift, in cm⁻¹: 365* (×3). Those marked * are infrared-active. With the field that a long polar wave brings, the highest frequency in any direction is 406 cm⁻¹."]}, "run_times": {"this_calculation": ["Our DFT code, HSEsol DFPT Γ-point phonons with their ground state (2 atoms, 7×7×7 k-mesh): 29 s on 16 vCPUs (Intel Xeon).", "Our DFT code, HSEsol single point (2 atoms, 5×5×5 k-mesh): 7 s on 16 vCPUs (Intel Xeon).", "Our DFT code, HSEsol DFPT permittivity and Born charges with their ground state (2 atoms, 5×5×5 k-mesh, 6×6×6 k-mesh for the field's response in a reduced basis, 3×3×3 k-mesh for the exact exchange in that response): 79 s on 16 vCPUs (Intel Xeon).", "Together these used 31 vCPU-minutes."]}}